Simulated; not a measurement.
{"what": "The passage of one Pb atom through graphene with a divacancy.", "series": ["Metals through graphene with a divacancy (the metal changes)", "Pb through openings in graphene (the opening changes)", "Pb through sheets with a divacancy (the sheet changes)"], "method": "Plane-wave PAW DFT in our DFT code, with a smooth cutoff about 390 eV, Gaussian smearing of 0.05 eV, a dipole correction and a search for lower electronic states at each minimum and top. Structures, and every value that names no other method, are from r²SCAN+rVV10 on a shifted 2×2 k-mesh, at its own lattice constant. The values of HSE06+rVV10, rev-vdW-DF2, RPBE are single points at those structures, and not their own minima or saddles. HSE06's rVV10 has our DFT code's own fitted damping. RPBE has no dispersion. Each value under energies includes the change that r²SCAN+rVV10 gave on a shifted 4×4 k-mesh. The periodic cell is neutral, with one guest, and the sheet free-standing, with no substrate, metal film or field. Energies are static, with no zero-point or thermal terms, and with collinear spin and no spin–orbit coupling.", "search": "The learned potential PET-MAD-S 1.6 proposed the structures: it dropped the atom on up to ten spots of each face (or of one, where they're alike) and put it at 16 random places in the sheet, all within 2.5 Å of the defect's middle, and relaxed 4 ways through, of which 1 had its minima relaxed in DFT. The minima and tops given here were then relaxed in r²SCAN+rVV10, with every atom free and the cell fixed, the tops by a climbing elastic band. The atom was also dropped into the widest channel in r²SCAN+rVV10 itself. The path is the lowest over all those hops, which may be joined through copies by symmetry. Hops that looked far lower than the highest weren't climbed. No path was tried on which the atom stays behind in place of one of the sheet's, so a lower route may exist.", "lab_check": "The barriers are unchecked, as we found no measured one for a metal's passage through a known opening. Against related measurements, mostly on supported sheets or bulk crystals, r²SCAN+rVV10 missed two of our marks. Taking a top under the free atom's energy plus 0.3 eV as passable, it gave 4 of 5 reported outcomes (3 of them inferred with DFT's help), but not the only one that was blocked, Au at bilayer silica. For K on graphene it gave a binding 46% (0.46 eV) stronger, and a height just over 7% lower, than those on graphite, against marks of 25% and 7%. It met our marks on 6 bond lengths in graphene's holes (1.2% off on average; 4 are EXAFS fits of N-doped carbon powders) and on adatoms' sites and magnetism (5 of 6 right, but not Co's site).", "known_errors": "The search can miss a lower path or minimum. A second one, with other random starts and twice the effort, moved 5 of 58 random cases' barriers by over 0.1 eV: one down by 0.4 eV (53%), and four up by 8 to 14%. Another learned potential led DFT to a barrier over 0.1 eV lower in 2 of 27 (by 4 to 5%), and to such a deeper minimum in 1 of 28 (by 7% of its binding). Cells about twice as large moved 10 barriers by 0.05 eV on average (1.5% of their mean, but 45% of the smallest), and their binding energies by up to 7%, though the cases that depend most on the k-mesh weren't among them. In 4 cases VASP, on the same structures, differed by up to 0.02 eV in the barrier (at most 8%) and up to 0.13 eV in the binding energy (29% of that one).", "definitions": "A minimum counts if the guest has pulled none of the sheet's atoms from its place and lies within 3.3 Å of the defect's axis, or else only where no other was found. A landing is the lowest such one that an atom dropped from that side relaxed into, which can lie within the sheet, or at which the proposed paths stopped at over 0.5 Å from the middle on that side, if the way from there has the same top. A barrier is the path's top over that landing, so it leaves out the energy to get away again afterwards. The binding energy is the free atom's and the empty sheet's, less that of the deepest minimum that counts, which needn't lie on the path. A height is over the sheet's middle plane, as that lies about the atom. The solid metal is fcc Pb.", "empty_sheet": {"cell": "C70", "unstrained_lattice_constant_A": 2.455, "faces_are_alike": true, "widest_straight_channel_radius_to_the_nuclei_A": 1.77, "buckling_A": 0.01, "cell_moment_muB": {"r²SCAN+rVV10": 0.0, "HSE06+rVV10": 0.0, "rev-vdW-DF2": 0.0, "RPBE": 0.0}, "work_function_of_the_upper_face_eV": 4.47, "about": "This is the lowest form that was found from starts near the plain cut. One whose atoms have hopped to other sites could be lower.", "largest_move_as_the_opening_relaxed_A": 0.34}, "free_atom_moment_muB": {"r²SCAN+rVV10": 2.0, "HSE06+rVV10": 2.0, "rev-vdW-DF2": 2.0, "RPBE": 2.0}, "outcome": "A trap lies on the path, out of which the atom has to climb about 1.3 eV in r²SCAN+rVV10, more than the barrier from above. The highest hop stays outside the sheet, on one face, so the crossing itself is easier than the barrier. In r²SCAN+rVV10 the opening holds the atom 2.5 eV more tightly than the perfect sheet does, so getting away costs more than passing.", "energies": {"barrier_from_above_eV": {"r²SCAN+rVV10": 0.34, "HSE06+rVV10": 0.49, "rev-vdW-DF2": 0.43, "RPBE": 0.5}, "binding_energy_eV": {"r²SCAN+rVV10": 2.97, "HSE06+rVV10": 2.86, "rev-vdW-DF2": 2.72, "RPBE": 1.74}, "top_over_the_free_atom_eV": {"r²SCAN+rVV10": -1.63, "HSE06+rVV10": -1.67, "rev-vdW-DF2": -1.65, "RPBE": -0.9}, "top_over_the_deepest_minimum_eV": {"r²SCAN+rVV10": 1.33, "HSE06+rVV10": 1.2, "rev-vdW-DF2": 1.07, "RPBE": 0.84}, "deepest_minimum_over_the_solid_metal_eV": {"r²SCAN+rVV10": 0.13}, "top_over_the_solid_metal_eV": {"r²SCAN+rVV10": 1.47}, "deepest_minimum_over_an_adatom_on_the_perfect_sheet_eV": {"r²SCAN+rVV10": -2.5, "HSE06+rVV10": -2.41, "rev-vdW-DF2": -2.25, "RPBE": -1.76}, "top_over_an_adatom_on_the_perfect_sheet_eV": {"r²SCAN+rVV10": -1.16, "HSE06+rVV10": -1.21, "rev-vdW-DF2": -1.18, "RPBE": -0.92}}, "agreement": {"barrier_from_above": "The 4 functionals span 0.16 eV (47% of r²SCAN+rVV10's value), and agree on the sign.", "binding_energy": "The 4 functionals span 1.23 eV (41% of r²SCAN+rVV10's value), and agree on the sign.", "top_over_the_free_atom": "The 4 functionals span 0.77 eV (47% of r²SCAN+rVV10's value), and agree on the sign."}, "landing_from_above": {"height_A": 2.1, "nearest_neighbours_A": {"C": [2.53, 2.53, 2.54, 2.55]}, "guest_hirshfeld_moment_muB": 0.0, "guest_bader_charge_e": 0.85, "largest_move_of_a_sheet_atom_A": 0.14, "cell_moment_muB": {"r²SCAN+rVV10": 0.0, "HSE06+rVV10": 0.0, "rev-vdW-DF2": 0.0, "RPBE": 0.0}, "work_function_of_the_upper_face_eV": 3.65}, "deepest_minimum": {"height_A": 1.53, "nearest_neighbours_A": {"C": [2.38, 2.38, 2.38, 2.38]}, "guest_hirshfeld_moment_muB": 0.0, "guest_bader_charge_e": 0.85, "sheet_bonds_opened": ["C–C from 1.81 to 2.60 Å", "C–C from 1.81 to 2.60 Å"], "largest_move_of_a_sheet_atom_A": 0.53, "cell_moment_muB": {"r²SCAN+rVV10": 0.0, "HSE06+rVV10": 0.0, "rev-vdW-DF2": 0.0, "RPBE": 0.0}, "work_function_of_the_upper_face_eV": 4.28}, "top_of_the_path": {"height_A": 1.9, "nearest_neighbours_A": {"C": [2.48, 2.5, 2.69, 2.69]}, "guest_hirshfeld_moment_muB": 0.0, "guest_bader_charge_e": 0.96, "largest_move_of_a_sheet_atom_A": 0.2, "cell_moment_muB": {"r²SCAN+rVV10": 0.0, "HSE06+rVV10": 0.0, "rev-vdW-DF2": 0.0, "RPBE": 0.0}, "work_function_of_the_upper_face_eV": 3.73, "energy_of_bending_the_sheet_alone_eV": 0.99}, "path": {"about": "From above to below, in r²SCAN+rVV10, without the finer mesh. Energies count from the landing from above, and the images' include the smearing's entropy.", "steps": [{"minimum_eV": 0.0, "height_A": 2.1, "nearest_neighbours_A": {"C": [2.53, 2.53, 2.54, 2.55]}}, {"hop": "climbed", "top_eV": 0.35, "images_height_A": [2.1, 1.95, 1.9, 1.55, 1.53], "images_eV": [0.0, 0.24, 0.35, -0.74, -0.99], "images_cell_moment_muB": [0, 0, 0, 0, 0]}, {"minimum_eV": -0.99, "height_A": 1.53, "nearest_neighbours_A": {"C": [2.38, 2.38, 2.38, 2.38]}}, {"hop": "climbed", "top_eV": 0.19, "images_height_A": [1.53, 1.43, 0.68, 0.0, -1.1, -1.53], "images_eV": [-0.99, -0.83, 0.02, 0.19, -0.24, -0.99], "images_cell_moment_muB": [0, 0, 0, 0, 0, 0]}, {"minimum_eV": -0.99, "height_A": -1.53, "nearest_neighbours_A": {"C": [2.38, 2.38, 2.38, 2.38]}}, {"hop": "climbed", "top_eV": 0.35, "images_height_A": [-1.53, -1.5, -1.67, -1.9, -2.1], "images_eV": [-0.99, -0.92, -0.33, 0.35, 0.0], "images_cell_moment_muB": [0, 0, 0, 0, 0]}, {"minimum_eV": 0.0, "height_A": -2.1, "nearest_neighbours_A": {"C": [2.53, 2.53, 2.54, 2.55]}}], "crosses_this_far_from_the_axis_A": 0.0}, "structures": {"about": "Cartesian positions in Å, from r²SCAN+rVV10, of the guest and of 24 of the sheet's atoms about its way.", "cell": [[14.728, 0.0, 0.0], [-7.364, 12.755, 0.0], [0.0, 0.0, 14.0]], "empty": ["C -1.94 2.46 0.00", "C -0.87 1.54 0.00", "C -1.89 3.87 0.00", "C 1.89 -3.87 0.01", "C 0.87 -1.54 0.00", "C 1.94 -2.46 0.00", "C 1.77 0.02 0.00", "C 3.10 -0.45 0.00", "C 0.43 2.20 0.00", "C 1.69 1.48 0.00", "C -0.64 4.52 0.00", "C 0.53 3.72 0.00", "C 3.20 -1.84 0.01", "C 4.29 0.30 0.00", "C 2.95 2.32 0.00", "C 4.23 1.71 0.00", "C -4.29 -0.30 0.00", "C -2.95 -2.32 0.00", "C -3.10 0.45 0.00", "C -1.77 -0.02 0.00", "C -3.20 1.84 0.00", "C -0.53 -3.72 0.00", "C -1.69 -1.48 0.00", "C -0.43 -2.20 0.00"], "landing_from_above": ["Pb 0.54 0.89 2.07", "C -1.95 2.45 0.14", "C -0.88 1.47 0.06", "C -1.88 3.86 0.11", "C 1.88 -3.87 0.01", "C 0.87 -1.53 -0.07", "C 1.94 -2.45 0.01", "C 1.71 -0.03 0.03", "C 3.09 -0.46 0.09", "C 0.46 2.23 -0.09", "C 1.70 1.51 -0.11", "C -0.64 4.53 0.01", "C 0.54 3.74 -0.07", "C 3.19 -1.84 0.07", "C 4.28 0.30 0.05", "C 2.97 2.34 -0.10", "C 4.24 1.71 -0.03", "C -4.29 -0.30 0.03", "C -2.95 -2.32 -0.07", "C -3.10 0.45 0.04", "C -1.76 -0.01 -0.05", "C -3.19 1.84 0.13", "C -0.53 -3.72 -0.08", "C -1.69 -1.49 -0.09", "C -0.45 -2.21 -0.10"], "deepest_minimum": ["Pb 0.00 0.00 1.72", "C -1.82 2.48 0.23", "C -0.58 1.84 0.32", "C -1.83 3.90 0.07", "C 1.83 -3.90 0.07", "C 0.58 -1.84 0.32", "C 1.82 -2.48 0.23", "C 1.88 0.42 0.32", "C 3.05 -0.33 0.23", "C 0.62 2.51 0.08", "C 1.86 1.79 0.08", "C -0.61 4.61 -0.03", "C 0.62 3.92 -0.07", "C 3.06 -1.77 0.23", "C 4.29 0.36 0.07", "C 3.09 2.49 -0.07", "C 4.30 1.78 -0.03", "C -4.29 -0.36 0.07", "C -3.09 -2.49 -0.07", "C -3.05 0.33 0.23", "C -1.88 -0.42 0.32", "C -3.06 1.77 0.23", "C -0.62 -3.92 -0.08", "C -1.86 -1.79 0.08", "C -0.62 -2.51 0.08"], "top_of_the_path": ["Pb 0.05 0.07 1.87", "C -1.92 2.46 -0.02", "C -0.82 1.60 -0.17", "C -1.88 3.88 0.00", "C 1.87 -3.86 0.11", "C 0.78 -1.57 0.15", "C 1.91 -2.45 0.16", "C 1.80 0.10 -0.18", "C 3.09 -0.43 -0.02", "C 0.48 2.28 -0.12", "C 1.73 1.56 -0.12", "C -0.63 4.54 -0.04", "C 0.55 3.76 -0.08", "C 3.16 -1.83 0.10", "C 4.30 0.31 -0.01", "C 2.99 2.36 -0.08", "C 4.25 1.72 -0.05", "C -4.28 -0.31 0.10", "C -2.98 -2.37 -0.10", "C -3.07 0.44 0.15", "C -1.74 -0.10 0.13", "C -3.17 1.82 0.09", "C -0.56 -3.77 -0.09", "C -1.73 -1.59 -0.10", "C -0.51 -2.29 -0.10"]}, "run_times": ["relaxation with r²SCAN+rVV10 in our DFT code (2 atoms): 4 s on 8 vCPUs (AMD EPYC).", "starting structures, relaxed by the learned potential PET-MAD-S 1.6 (70 atoms): 71 s on 4 vCPUs (AMD EPYC).", "r²SCAN+rVV10 relaxations in our DFT code, with searches for lower electronic states, 23 runs (70 to 71 atoms): 85 to 308 s each on 16 vCPUs (AMD EPYC).", "a search for resting places and paths, by the learned potential PET-MAD-S 1.6 (71 atoms): 381 s on 8 vCPUs (Intel Xeon).", "r²SCAN+rVV10 climbing elastic band in our DFT code, with a search for lower electronic states at its top, 3 runs (71 atoms): 261 to 470 s each on 16 vCPUs (AMD EPYC, Intel Xeon).", "single points in our DFT code, with searches for lower electronic states, by r²SCAN+rVV10, rev-vdW-DF2, RPBE, 5 runs (1 to 71 atoms): 116 to 345 s each on 16 vCPUs (AMD EPYC).", "HSE06+rVV10 single point in our DFT code, started from r²SCAN+rVV10's, with searches for lower electronic states, 5 runs (1 to 71 atoms): 23 to 43 s each on one H200.", "single points in our DFT code, with searches for lower electronic states, by r²SCAN+rVV10 (70 atoms): 78 s on 16 vCPUs (AMD EPYC).", "r²SCAN+rVV10 relaxation of the solid metal in our DFT code (1 atoms): 6 s on 8 vCPUs (AMD EPYC)."]}